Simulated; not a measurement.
{"formula": "Y3Ir3Si", "space_group": "C2/m", "property": "Bader charges", "method": {"name": "r²SCAN, with Bader's analysis of the density", "program": "our DFT code", "known_error": "In our tests on over 100 crystals, our DFT code's and VASP's mean charges of an element differed by 0.01 e in the median, and by about 0.3 e at most, in perchlorates, where our DFT code's match a calculation with all the electrons."}, "notes": ["Sites are numbered by element in the order of the structure's list, and are given only where an element's atoms differ by 0.05 e or more.", "A Bader charge is not an oxidation state: in a salt it's usually smaller, and in an alloy it also counts how the atoms share the space.", "Our own script averages the atoms' charges, and gives any maximum of the density on a bond between two like atoms of a non-metal or metalloid to those atoms.", "Electrons between the atoms, as in an electride, count as an atom's unless the density has a maximum there.", "The values leave out spin–orbit coupling."], "structure": {"cell": {"a": 10.33, "b": 4.012, "c": 14.492, "beta": 108.66}, "sites": [["Y", "4i", 0.0132, 0, 0.3801], ["Y", "4i", 0.1111, 0, 0.9265], ["Y", "4i", 0.2415, 0, 0.2218], ["Ir", "4i", 0.3311, 0, 0.4606], ["Ir", "4i", 0.3861, 0, 0.9228], ["Ir", "4i", 0.4605, 0, 0.7626], ["Si", "4i", 0.2739, 0, 0.6121]], "relaxed_in": "r²SCAN", "starting_structure": "a calculated one from the Alexandria database"}, "values": {"mean_charges_e": {"Y": 1.69, "Ir": -1.97, "Si": 0.81}, "charges_of_unlike_sites_e": {"Y1": 1.73, "Y2": 1.67, "Y3": 1.68, "Ir1": -2.0, "Ir2": -1.84, "Ir3": -2.06}, "mean_basin_volumes_Å3": {"Y": 15.2, "Ir": 28.1, "Si": 12.3}}, "ground_state": {"method": "r²SCAN", "program": "our DFT code", "energy_above_hull_meV_per_atom": 50, "magnetic_order": "none"}, "run_times": {"this_property": ["Our DFT code, r²SCAN single point with Bader charges (14 atoms, 400 k-points): 32 s on 16 vCPUs (AMD EPYC)."]}}